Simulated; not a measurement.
{"formula": "Bi2S6O21", "space_group": "P-1", "property": "point defect", "of": {"defect": "N on O's site", "site": ["O", "2i", 0.2609, 0.7162, 0.442]}, "method": {"name": "HSE06 supercell at one k-point, with the atoms relaxed from where r²SCAN left them after a search in PBEsol, and corrected for its size, with r²SCAN's changes of energy in a larger supercell of 232 atoms", "program": "VASP 6.6.1, with our DFT code for the band gap and the permittivities, and pydefect 0.10.1 for the correction", "known_error": "Only two deep acceptors' levels were checked, which were 0.06 and 0.13 eV deeper than measured; those tests had no larger supercell and no relaxation in the hybrid."}, "notes": ["Only the nearest neighbours are listed, so longer bonds may be left out. An element's sites are numbered in the order in which the structure lists them.", "The remaining notes are on the crystal's structure and ground state.", "With spin–orbit coupling a gap in r²SCAN is usually too narrow, so it needn't be nearer the real one than the gap without."], "caution": "Some of these results are doubtful; see the notes after them.", "structure": {"cell": {"a": 6.623, "b": 10.239, "c": 11.66, "alpha": 90.78, "beta": 96.42, "gamma": 94.46}, "sites": [["Bi", "2i", 0.0821, 0.0927, 0.2639], ["Bi", "2i", 0.3326, 0.4138, 0.7196], ["S", "2i", 0.0812, 0.8112, 0.4512], ["S", "2i", 0.1413, 0.445, 0.2375], ["S", "2i", 0.172, 0.1672, 0.9297], ["S", "2i", 0.2023, 0.6686, 0.9063], ["S", "2i", 0.4268, 0.0694, 0.7733], ["S", "2i", 0.4586, 0.7022, 0.5398], ["O", "2i", 0.0028, 0.9106, 0.1304], ["O", "2i", 0.0054, 0.5087, 0.6904], ["O", "2i", 0.0236, 0.422, 0.1108], ["O", "2i", 0.0314, 0.8035, 0.569], ["O", "2i", 0.0747, 0.2476, 0.6344], ["O", "2i", 0.16, 0.9409, 0.42], ["O", "2i", 0.1761, 0.7761, 0.8259], ["O", "2i", 0.1834, 0.1666, 0.0529], ["O", "2i", 0.206, 0.2969, 0.8826], ["O", "2i", 0.2148, 0.3203, 0.2734], ["O", "2i", 0.2256, 0.703, 0.0254], ["O", "2i", 0.2433, 0.0081, 0.707], ["O", "2i", 0.2609, 0.7162, 0.442], ["O", "2i", 0.306, 0.5423, 0.2217], ["O", "2i", 0.3455, 0.5789, 0.8708], ["O", "2i", 0.3702, 0.0881, 0.9049], ["O", "2i", 0.3736, 0.6258, 0.6294], ["O", "2i", 0.4087, 0.0141, 0.2096], ["O", "2i", 0.4178, 0.3733, 0.5282], ["O", "2i", 0.4577, 0.1683, 0.426], ["O", "2i", 0.4846, 0.1992, 0.7338]], "relaxed_in": "r²SCAN", "starting_structure": "a calculated one from the Materials Project"}, "values": {"host_band_gap_eV": 6.0, "stable_charges": [1, 0, -1], "transition_levels": [{"charges": "+1/0", "above_valence_band_eV": 0.85, "below_conduction_band_eV": 5.15}, {"charges": "0/-1", "above_valence_band_eV": 1.95, "below_conduction_band_eV": 4.05}], "capture_of_a_carrier": {"charge_before": 0, "captures": "electron", "zero_phonon_line_eV": 4.05, "relaxation_energy_eV": 1.67, "mean_phonon_energy_meV": 92, "huang_rhys_factor": null, "classical_barrier_to_nonradiative_capture_eV": 0.85, "emission_peak_if_radiative_eV": 2.38, "emission_width_at_300_K_eV": 0.95}}, "ground_state": {"method": "r²SCAN", "program": "our DFT code", "energy_above_hull_meV_per_atom": 0, "magnetic_order": "none"}, "notes_on_the_results": {"notes": ["Charges from +1 to −1 were calculated, in a supercell of 116 atoms whose images lie 11.8 Å apart. There, at one mean-value k-point, away from Γ, VASP relaxed 72 defect structures with PBEsol, and then, with r²SCAN, the best at each charge that the defect held. A relaxation stops, often at its first step in the second functional, once it is predicted to gain under 4 meV more in the first or 8 meV in the second, and that gain is counted. One that runs out of steps may have up to 50 meV left. The size correction (after Kumagai and Oba) uses a static permittivity of 9.9 to 17.2 by axis. Each of three sites of O had its own search through the charges. The numbers here are for the site O13, on which the defect costs least in r²SCAN, to within 0.05 eV, at a charge of 0. Of the 21 sites that O has, only three were calculated.", "VASP then relaxed the perfect cell and three of the defect's structures in HSE06, on the same lattice. The perfect cell's atoms moved by up to 0.05 Å, which gained 0.42 eV, and the defect's structures were given the same moves beforehand. The valence-band top is the perfect cell's highest level, moved by r²SCAN's step from its k-point to the true top. The gap of 6.00 eV is HSE06's by our DFT code on r²SCAN's structure, plus the 0.05 eV by which relaxing widened it at the cell's k-point. These values leave out spin–orbit coupling, which narrows the ground state's gap by 1.14 eV.", "With r²SCAN, VASP also relaxed the states that are stable or nearly so in a larger supercell, of 232 atoms whose images lie 15.4 Å apart, and corrected them likewise. That changed their energies by +0.01 eV at +1, 0.00 eV at 0 and +0.01 eV at −1. HSE06 wasn't run in that cell, and its energies at those charges are given the same changes.", "As the Fermi level rises through the gap, the defect's charge goes from +1 to 0, then −1. (+1/0) lies 0.85 eV above the valence-band top and 5.15 eV below the conduction-band bottom. (0/−1) lies 1.95 eV above the valence-band top and 4.05 eV below the conduction-band bottom.", "Counting from the valence-band top, the study from r²SCAN's energies, in HSE06's gap of 5.95 eV on r²SCAN's structure, has (+1/0) at 0.76 eV; (0/−1) at 2.07 eV.", "At a charge of −1, it has 2 S at 1.53 to 1.56 Å, where O had 2 S at 1.59 to 1.63 Å. At a charge of 0, with one unpaired electron and 66% of the atoms' spin on one N, it has 2 S at 1.65 Å, where O had 2 S at 1.59 to 1.63 Å. At a charge of +1, it has 1 O at 1.58 Å and 2 S at 1.62 to 1.76 Å, where O had 2 S at 1.59 to 1.63 Å, and lies 0.3 Å off the site.", "The defect's own relaxation in HSE06 gained 0.02 eV at +1, 0.03 eV at 0 and 0.02 eV at −1.", "At a charge of 0 the defect can capture an electron from the conduction-band bottom, which frees 4.05 eV. The atoms then move, by 4.2 amu^½ Å in mass-weighted distance, and give 1.67 eV to phonons, so the emission peaks at 2.38 eV. Of that relaxation, 0.51 eV is the correction for the cell's size, mostly for the ions' polarisation beyond it. The motion and its forces are only those within the cell. By the forces that set off that motion, the phonons' mean energy is 92 meV, and so the Huang–Rhys factor is 18. That makes the band 0.92 eV wide at half its height in the cold, and 0.95 eV at 300 K. The two states' parabolas cross 0.85 eV up, which is the classical barrier to capture without light. Any error in HSE06's gap passes into these energies. Stiff modes rule the phonons' mean energy, and far softer ones the atoms' motion, so that Huang–Rhys factor can't be trusted. In our one test, HSE06 put the emission of C in GaN 0.6 eV too low.", "The levels on the other sites are only for information, and are from r²SCAN's energies in the first supercell, counted from HSE06's valence-band top. On O21 it costs 1.15 eV more in mid-gap, and has (+3/0) at 1.53 eV; (0/−1) at 2.34 eV, though that isn't settled. On O11 it costs 1.70 eV more in mid-gap, and has (+3/+2) at 1.70 eV; (+2/+1) at 2.02 eV; (+1/0) at 2.11 eV; (0/−1) at 2.71 eV, though that isn't settled. On O21 and O11 the levels aren't settled, since at a charge of +3 a run didn't finish or didn't settle. So a lower state on another site may have been missed.", "In the study in r²SCAN, the last hole at a charge of +1 is bound hardly more deeply, if at all, than one that traps itself in the perfect crystal, which gains 1.37 eV with its self-interaction avoided. So it may belong or pass to the host, and that charge may not be stable. In such a compound of Bi, HSE06's gap may be too wide as well as too narrow, and the levels' depths err with it.", "The remaining notes are on the crystal's structure and ground state.", "The ground state's band edges weren't searched for again with spin–orbit coupling, so its gap with that may be too wide.", "Without spin–orbit coupling, a wide gap in r²SCAN of an oxide of Bi is typically within about 10% of the measured edge of absorption."]}, "run_times": {"this_property": ["Our DFT code, r²SCAN single point, 2 runs (58 atoms): 15 s (16 k-points) and 37 s (60 k-points) on 16 vCPUs (AMD EPYC).", "Our DFT code, HSE06 single point with band energies (58 atoms, 8 k-points, bands at 4 k-points): 5.1 min on 32 vCPUs (AMD EPYC).", "Our DFT code, r²SCAN single point with band energies (58 atoms, 30 k-points, bands at 4 k-points): 27 s on 16 vCPUs (AMD EPYC).", "Our DFT code, r²SCAN DFPT Γ-point phonons, permittivity and Born charges with their ground state (58 atoms, 16 k-points, further k-points of its own for the field's response): 5.3 min on 16 vCPUs (AMD EPYC).", "pydefect, finite-size charge corrections, 74 runs: 2 to 5 s each on 4 vCPUs, summing to 3.1 min.", "Its runs, timed or not, include those on the perfect crystal, and the semilocal search for the defect's structures."]}}